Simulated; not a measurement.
{"formula": "EuIn4", "space_group": "C2/m", "property": "orbital make-up of the electronic states", "method": {"name": "r²SCAN, with Löwdin's projections of the states", "program": "our DFT code", "known_error": "In our tests on 61 crystals, our DFT code and VASP agreed within 0.05 eV on a centre and 1 point on a share nine times in ten, but another choice of orbitals often changes a share by 10 to 60% of itself, and typically moves a centre by 0.1 eV, or by 0.3 for an early metal's d and 0.7 for a metal's p."}, "notes": ["Our DFT code projects the states on free atoms' orbitals, made orthogonal by Löwdin's method, and our own script averages over energy, so counts and shares are approximate.", "A shell's centre is the mean energy of the middle 80% of its filled states, over all its element's atoms, and its marks are the means around their 10% and 90% points. Its count includes its share of the bonds, so a formally empty shell has one too.", "Energies are from the Fermi level, and states are counted down to −12 eV, or −17 for Eu 5d, In 5s and In 5p. A shell may have gaps between its marks, so its centre is a mean and needn't be a level. Weight in a distant band can pull a mark far out, and the centre too.", "Densities of states are of both spins, and are converged to about 5%, except beside narrow peaks and in dips. Those at the Fermi level are averaged over about 0.1 eV, so beside a steep edge they take in its tail.", "The rest of the states lies in shells that aren't named, such as most elements' outer s, or in no orbital, as between the atoms. Most metals' empty p shells aren't projected on, so their neighbours' counts and shares take in part of that weight.", "The d shell of Eu is wide enough to take in part of the neighbours' states, so its weight in the filled states and at the Fermi level can be too high.", "These states are calculated without spin–orbit coupling, which would split Eu 4f and In 5p.", "The remaining notes are on the crystal's structure and ground state.", "r²SCAN puts Eu's filled 4f levels too high, which narrows the gap of a compound of divalent Eu or closes it, and its volume can be 5% too small.", "r²SCAN can choose the wrong magnetic order in a metal."], "caution": "The crystal's structure or ground state is in some doubt; see the notes after the results.", "structure": {"cell": {"a": 12.458, "b": 4.905, "c": 9.81, "beta": 111.87}, "sites": [["Eu", "4i", 0.1452, 0, 0.1967], ["In", "4i", 0.1727, 0, 0.8547], ["In", "4i", 0.177, 0, 0.5549], ["In", "4i", 0.4264, 0, 0.0846], ["In", "4i", 0.4393, 0, 0.599]], "relaxed_in": "r²SCAN", "starting_structure": "a measured one from the Crystallography Open Database"}, "values": {"filled_shells": {"Eu 5d": {"electrons_per_atom": 1.6, "centre_eV": -3.02, "lower_mark_eV": -7.1, "upper_mark_eV": -0.5}, "Eu 4f": {"electrons_per_atom": 6.9, "centre_eV": -0.54, "lower_mark_eV": -0.6, "upper_mark_eV": -0.5}, "In 5s": {"electrons_per_atom": 1.1, "centre_eV": -5.79, "lower_mark_eV": -8.5, "upper_mark_eV": -2.2}, "In 5p": {"electrons_per_atom": 2.0, "centre_eV": -3.01, "lower_mark_eV": -7.2, "upper_mark_eV": -0.8}}, "states_at_the_fermi_level_per_eV_per_atom": 0.37, "mean_states_per_eV_per_atom_in_ranges_from_the_fermi_level": {"−1.5 to 0 eV": 1.29, "−0.3 to 0 eV": 0.35, "0 to 0.3 eV": 0.38, "0 to 1.5 eV": 0.5}, "shares_at_the_fermi_level_percent": {"In 5p": 51, "Eu 5d": 18, "In 5s": 15, "Eu 4f": 11, "the rest": 5}, "states_at_the_fermi_level_per_eV_per_atom_of_its_element": {"Eu 5d": 0.35, "Eu 4f": 0.2, "In 5s": 0.072, "In 5p": 0.24}}, "ground_state": {"method": "r²SCAN", "program": "our DFT code", "energy_above_hull_meV_per_atom": 0, "magnetic_order": "ferromagnetic", "kind_of_order_is_decided_in_this_method": false}, "notes_on_the_results": {"notes": ["Within 1.5 eV of the Fermi level the density of states, per eV and atom and averaged over about 0.1 eV, is highest (6.41) at −0.55 eV. It stays above half of that from −0.62 to −0.43 eV. Within 1.5 eV of the Fermi level it is lowest (0.34) at −0.15 eV.", "The remaining notes are on the crystal's structure and ground state.", "Learned potentials relaxed some other structures of this formula and put them higher, and DFT didn't calculate them, so one may still be lower.", "The magnetic order is undecided, since the lowest states are too close to rank with confidence."]}, "run_times": {"this_property": ["Our DFT code, r²SCAN single point with density of states (10 atoms, 8×8×8 k-mesh, 15×15×15 k-mesh for the density of states, spin-polarised): 4.3 min on 16 vCPUs (AMD EPYC)."]}}